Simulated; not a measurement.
{"compound": "Nd(C13H23)3", "formula": "C39H69Nd", "g_per_mol": 682.2, "ligands_with_charges_guessed_from_their_bond_lengths": {"C13H23": "C=C(C=C([CH2-])C(C)(C)C)C(C)(C)C, bound by 5 C"}, "crystal": "The start is a measured structure (at 100 K, Raeder et al., 2018, doi:10.1039/c8dt03123a; COD 7047469). As it's used here, it's in P-1 and is made of molecules, with 2 C39H69Nd in a primitive cell.", "method": "Plane-wave PAW DFT in VASP 6.6.1, at 520 eV, without spin–orbit coupling. rev-vdW-DF2 relaxed the crystal, with its cell and in its starting symmetry unless a mode at Γ proved clearly unstable, and the free molecule. r²SCAN-D4, r²SCAN+rVV10 and, in all but the dearest crystals, PBE0-D4 are single points on those structures. The compound is taken to stay this crystal and to evaporate whole: melting, other crystal forms, the loss of a ligand and decomposition weren't calculated, so a value doesn't show that it can be sublimed. Each molecule is in a cube that keeps it over 9 Å from its images, with a dipole correction. The crystal's k-mesh is 2×2×1 for its energies, in a primitive cell of 10.3×10.4×19.9 Å, and repeats over at least 10.5 Å for its relaxation. PBE0's exact exchange is cut off at 7 Å in both phases. No larger or smaller molecule was tried in the vapour. Its vibrations weren't calculated, so it has no vapour pressure, and the crystal's stability is untested.", "known_errors": ["In a check against measurements, rev-vdW-DF2 met our marks for enthalpies and temperatures, but missed our mark for changes between like compounds. They're mostly halides, carbonyls, cyclopentadienyls and β-diketonates, with no amide or alkoxide. Some vibrations, single points and gases' shapes were redone after its first scores.", "On 69 measured crystals the enthalpy's mean error was 13% in rev-vdW-DF2, 13% in r²SCAN-D4, 19% in r²SCAN+rVV10 and 11% in PBE0-D4, with biases of +8%, +3%, +17% and +3%. Part of that is the measurements', as two of one compound differ by 13% on average, in the 39 that have several. In rev-vdW-DF2 the change between 92 like pairs was off by 14 kJ/mol (81% of its mean size), with the right sign in 40 of the 53 changes of 10 kJ/mol or more.", "On 29, the kelvins at which a measured pressure is reached were off by 8%, 12%, 8% and 12%, in that order of methods, and the pressures by a mean 1.0, 1.6, 1.0 and 1.7 powers of ten. For the 16 metal-organics, hypothetical packings included, log10 of the calculated pressure over the measured one averaged +1.2, +1.9, +0.1 and +2.4, and 9 M(acac)3's entropies of sublimation were 12 to 20% too high, which r²SCAN+rVV10's high enthalpies offset.", "Hypothetical packings were off by 24% in 25 enthalpies and 15% in 6 temperatures, in rev-vdW-DF2. The worst temperature, ZrBr4's, was off by -44%.", "A second DFT program, our DFT code, repeated 44 early crystals' static energies on the same structures. It differed by a mean 1.5% in r²SCAN+rVV10, but was always lower in rev-vdW-DF2: by 4 to 7% for compounds with carbon, and by up to 18% for halides.", "In small crystals, 680 eV (six tested) or finer grids (five) moved the static energies by 0.6% at most. Another 3 Å on the least vacuum and the mesh's least repeat (eleven) moved them by up to 0.3%, or 2% in SbI3. A larger cell for the vibrations moved six crystals' entropies by up to 1.6%, and their lowest optical modes by up to 7%, but in 39 whose first cell had forces of over 0.04 eV/Å it moved the entropy by up to 6%, and in 17 of those a low mode by 10 to 58%. ", "For a random 30 early molecules of over 35 atoms, a longer search of the gas's shapes, from another seed, gained at most 0.6 kJ/mol (0.3% of the static energy). "], "spin": {"net_unpaired_electrons": "0", "about": "No other spin of the crystal's own molecule was calculated. The 4f shell of Nd is held in the core, and isn't counted."}, "sublimation": [{"change": "Nd(C13H23)3, crystal → Nd(C13H23)3, gas", "static_energy_kJ_per_mol": {"rev-vdW-DF2": 173.4, "r²SCAN-D4": 145.2, "r²SCAN+rVV10": 177.4, "PBE0-D4": 135.5, "range": "41.9 kJ/mol, 27% of their mean size"}, "enthalpy_at_298_K_kJ_per_mol_guessed_as_2RT_less": {"rev-vdW-DF2": 168.5, "r²SCAN-D4": 140.2, "r²SCAN+rVV10": 172.4, "PBE0-D4": 130.6, "range": "41.8 kJ/mol, 27% of their mean size"}}], "parts_of_the_first_static_energy_kJ_per_mol": {"parting_the_rigid_molecules_in_rev-vdW-DF2": 178.3, "their_relaxing_in_the_gas_in_rev-vdW-DF2": -4.9, "the_D4_term_of_r²SCAN-D4": 111.3, "the_D4_term_of_PBE0-D4": 167.3}, "in_rev-vdW-DF2": {"mean_bonds_Å": {"measured": {"Nd–C": 2.83}, "relaxed_crystal": {"Nd–C": 2.842}, "gas": {"Nd–C": 2.841}}, "crystal": {"density_g_per_cm3": 1.231, "short_contacts_between_molecules_Å": {"H···H": 2.22, "C···H": 2.82, "C···C": 3.62}, "space_group": "P-1", "hall_symbol": "-P 1", "cell_Å_and_degrees": [10.314, 10.448, 19.937, 78.025, 87.152, 61.327], "fractional_sites": "Nd 0.7576 0.6072 0.7499; C 0.6476 0.4335 0.5793; C 0.7996 0.1649 0.6360; C 0.5559 0.3211 0.6797; C 0.6497 0.2765 0.9049; C 0.8597 0.2795 0.9591; C 0.9040 0.0676 0.9041; C 0.4143 0.8927 0.5706; C 0.2098 0.0147 0.6478; C 0.4108 0.0828 0.6295; C 0.3376 0.9478 0.9017; C 0.6021 0.8060 0.9489; C 0.5178 0.0323 0.8549; C 0.1528 0.4995 0.6022; C 0.0853 0.7681 0.5710; C 0.9205 0.6817 0.5305; C 0.1815 0.6971 0.8401; C 0.2487 0.4407 0.8281; C 0.0700 0.5546 0.9145; C 0.6951 0.3225 0.6491; C 0.8131 0.2382 0.8982; C 0.3775 0.9516 0.6377; C 0.5007 0.8928 0.8829; C 0.0214 0.6590 0.5911; C 0.1202 0.5874 0.8418; C 0.8875 0.3947 0.6677; C 0.9694 0.3330 0.8269; C 0.4731 0.6862 0.7005; C 0.5692 0.6442 0.8566; C 0.7879 0.8096 0.6462; C 0.8569 0.7747 0.8047; C 0.7596 0.3327 0.7692; C 0.4930 0.8660 0.7595; C 0.0169 0.6264 0.7209; C 0.7856 0.3536 0.6975; C 0.8495 0.3072 0.8279; C 0.4544 0.8258 0.7022; C 0.5248 0.7933 0.8306; C 0.9353 0.7010 0.6561; C 0.9895 0.6669 0.7866; H 0.5848 0.4053 0.5473; H 0.7431 0.4289 0.5506; H 0.5774 0.5492 0.5853; H 0.8390 0.0808 0.6846; H 0.8972 0.1613 0.6096; H 0.7411 0.1325 0.6037; H 0.4792 0.4264 0.6952; H 0.5829 0.2286 0.7245; H 0.4967 0.3048 0.6406; H 0.6088 0.2433 0.8654; H 0.5756 0.3955 0.9034; H 0.6399 0.2136 0.9548; H 0.8237 0.2355 0.0071; H 0.8095 0.4013 0.9530; H 0.9806 0.2317 0.9656; H 0.8725 0.0342 0.8612; H 0.8838 0.0087 0.9527; H 0.0233 0.0314 0.9028; H 0.3670 0.8197 0.5666; H 0.5349 0.8302 0.5659; H 0.3673 0.9871 0.5261; H 0.1456 0.1049 0.6036; H 0.1794 0.0615 0.6945; H 0.1768 0.9276 0.6526; H 0.3537 0.1634 0.5815; H 0.5294 0.0479 0.6265; H 0.3687 0.1439 0.6714; H 0.3183 0.8529 0.9232; H 0.2617 0.0144 0.8558; H 0.3099 0.0187 0.9399; H 0.7197 0.7503 0.9374; H 0.5766 0.7207 0.9790; H 0.5866 0.8837 0.9823; H 0.4983 0.0935 0.8964; H 0.4357 0.1100 0.8127; H 0.6290 0.0052 0.8373; H 0.2054 0.4806 0.5531; H 0.1196 0.4132 0.6200; H 0.2390 0.4820 0.6388; H 0.1612 0.7522 0.6127; H 0.9964 0.8850 0.5611; H 0.1477 0.7478 0.5243; H 0.9880 0.6407 0.4874; H 0.8418 0.8003 0.5113; H 0.8568 0.6214 0.5447; H 0.2779 0.6470 0.8771; H 0.0968 0.8020 0.8532; H 0.2184 0.7242 0.7887; H 0.3321 0.3904 0.8715; H 0.3050 0.4589 0.7816; H 0.2136 0.3586 0.8235; H 0.0114 0.4894 0.9167; H 0.9965 0.6572 0.9328; H 0.1674 0.4905 0.9511; H 0.9794 0.3864 0.6963; H 0.8988 0.4086 0.6125; H 0.0273 0.3438 0.7806; H 0.0323 0.3090 0.8743; H 0.4378 0.6670 0.6547; H 0.4899 0.6016 0.7466; H 0.5534 0.5737 0.8281; H 0.5930 0.5980 0.9115; H 0.7346 0.8583 0.5947; H 0.7282 0.8750 0.6842; H 0.8470 0.7980 0.8560; H 0.7696 0.8609 0.7673; H 0.6658 0.3134 0.7813; H 0.4756 0.9795 0.7492; H 0.1266 0.5345 0.7180"}, "gas": {"Nd(C13H23)3": {"search": "The learned potential OrbMol-v2 relaxed 40 shaken starts, with any groups turned, and no other isomer tried. DFT relaxed the shape that it has in the crystal's start, and the potential's lowest. They ended within 0.3 kJ/mol.", "ligand_atoms_at_bonding_distance": "Nd has 15 C", "dipole_D": 0.04, "structure_Å": "Nd 0.000 0.000 0.000; C 3.659 2.683 -0.708; C 2.552 3.973 -2.548; C 1.888 4.362 -0.183; C -2.568 3.959 -0.591; C -3.890 2.002 -1.399; C -2.716 3.498 -3.031; C 3.566 0.065 2.893; C 2.165 0.760 4.851; C 2.041 -1.573 3.998; C -3.103 0.284 4.369; C -3.983 -0.617 2.202; C -2.415 -1.976 3.590; C 2.755 -2.185 -3.202; C 3.185 -4.020 -1.579; C 4.098 -1.726 -1.149; C -2.083 -4.495 -2.061; C -1.700 -2.587 -3.610; C -3.451 -2.408 -1.840; C 2.320 3.276 -1.187; C -2.612 2.831 -1.638; C 2.189 -0.102 3.566; C -2.743 -0.548 3.115; C 2.889 -2.506 -1.702; C -2.043 -2.951 -2.154; C 1.695 0.987 -1.991; C -1.457 0.702 -2.279; C 1.285 1.563 1.928; C -1.868 1.278 1.640; C 1.749 -2.123 0.495; C -1.404 -2.408 0.207; C -0.118 2.521 -1.198; C -0.232 -0.241 2.774; C 0.350 -2.280 -1.575; C 1.249 2.185 -1.463; C -1.333 1.952 -1.699; C 1.027 0.437 2.688; C -1.555 0.204 2.452; C 1.597 -2.272 -0.871; C -0.985 -2.505 -1.108; H 4.352 3.500 -0.451; H 4.150 2.081 -1.485; H 3.526 2.048 0.181; H 1.615 4.413 -2.927; H 2.921 3.258 -3.298; H 3.294 4.782 -2.439; H 1.618 3.951 0.799; H 1.041 4.958 -0.555; H 2.726 5.060 -0.034; H -1.788 4.703 -0.814; H -2.412 3.587 0.430; H -3.530 4.495 -0.607; H -4.751 2.678 -1.284; H -3.808 1.386 -0.491; H -4.117 1.334 -2.243; H -1.820 4.103 -3.241; H -3.597 4.159 -3.070; H -2.811 2.740 -3.823; H 3.847 1.122 2.776; H 3.591 -0.405 1.899; H 4.341 -0.404 3.520; H 2.326 1.822 4.614; H 2.956 0.430 5.544; H 1.194 0.667 5.364; H 2.929 -1.862 4.582; H 1.964 -2.262 3.145; H 1.168 -1.729 4.650; H -2.240 0.357 5.050; H -3.935 -0.193 4.913; H -3.406 1.304 4.090; H -3.744 -1.067 1.228; H -4.421 0.375 2.019; H -4.762 -1.226 2.686; H -3.328 -2.427 4.009; H -1.661 -1.984 4.391; H -2.065 -2.626 2.776; H 3.730 -2.350 -3.688; H 2.462 -1.143 -3.391; H 2.034 -2.846 -3.706; H 2.343 -4.615 -1.966; H 3.350 -4.303 -0.529; H 4.086 -4.278 -2.159; H 4.962 -1.863 -1.818; H 4.404 -2.083 -0.155; H 3.885 -0.650 -1.072; H -1.092 -4.925 -2.281; H -2.804 -4.900 -2.790; H -2.381 -4.821 -1.054; H -2.527 -2.915 -4.261; H -0.795 -3.102 -3.965; H -1.568 -1.507 -3.760; H -3.450 -1.312 -1.744; H -3.863 -2.830 -0.912; H -4.142 -2.685 -2.652; H 1.051 0.289 -2.521; H 2.757 0.825 -2.162; H -0.614 0.139 -2.673; H -2.424 0.357 -2.636; H 2.275 2.012 1.931; H 0.505 2.216 1.541; H -1.160 2.066 1.389; H -2.906 1.544 1.457; H 2.740 -2.135 0.942; H 0.941 -2.280 1.208; H -2.441 -2.603 0.467; H -0.723 -2.430 1.056; H -0.251 3.467 -0.683; H -0.200 -1.166 3.339; H 0.451 -2.300 -2.656"}}}, "run_times": ["r²SCAN single point on a molecule, to choose its spin, in VASP (109 atoms): 76 s on 32 vCPUs (AMD EPYC).", "rev-vdW-DF2 relaxation of a crystal and its cell in VASP (218 atoms): 2,517 s on 32 vCPUs (AMD EPYC).", "single points on a crystal, up to r²SCAN+rVV10, in VASP (218 atoms): 604 s on 32 vCPUs (Intel Xeon).", "single points on a crystal, up to PBE0, in VASP (218 atoms): 9,866 s on 32 vCPUs (Intel Xeon).", "rev-vdW-DF2 single point on a molecule in its crystal's shape, in VASP (109 atoms): 201 s on 32 vCPUs (Intel Xeon).", "a search of a molecule's shapes, with the learned potential OrbMol-v2 (109 atoms): 1,074 s on 8 vCPUs (AMD EPYC).", "rev-vdW-DF2 relaxation of a molecule in VASP, 2 runs (109 atoms): 980 to 1,973 s each on 32 vCPUs (AMD EPYC, Intel Xeon).", "single points on a molecule, up to r²SCAN+rVV10, in VASP (109 atoms): 627 s on 32 vCPUs (Intel Xeon).", "single points on a molecule, up to PBE0, in VASP (109 atoms): 398 s on 32 vCPUs (Intel Xeon)."]}